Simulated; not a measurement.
{"formula": "Tl2CaFeCl6", "space_group": "P2_1/c", "property": "relaxed structure and formation energy", "method": {"name": "r²SCAN+U+rVV10 (U = 2.5 eV on Fe)", "program": "our DFT code", "known_error": "On oxides and halides with a U in our tests, it missed measured formation enthalpies by 0.03 eV per atom and volumes by 2% on average. Its competing phases and elements may have used any of our builds. Put on one zero, their energies agreed within 0.13 meV per atom in nine of ten, but about one magnetic run in fifty ended in another state."}, "notes": ["A learned potential took the relaxation's first steps, and DFT finished it. No distortion of lower symmetry was looked for, except any that an order of spins or orbitals brings, so the crystal may be unstable against one.", "The values with spin–orbit coupling rest on a further run, with no atom moved and the spins started along c. All the others leave it out. In our tests on six compounds, our DFT code and VASP differed by 0.01 eV per atom on average in the coupling's effect on the formation energy.", "The hull is built from a list of measured and predicted phases of these elements, in the same method. Most of those were relaxed by a learned potential and then loosely by DFT, which in a few left the potential's cell as it was.", "The energies of the metals with a U, and of O₂, F₂ and Cl₂, each have a shift that is fitted to measured formation enthalpies.", "A label such as Cl1 counts that element's sites, in the structure's order.", "The formation energy is relative to hcp Tl, fcc Ca, Fe's fitted energy and Cl₂'s fitted energy.", "Our list of phases has no other structure of this formula, so none was compared.", "Its gap is called direct or indirect in the zone of the magnetic cell, which is twice as large as the crystal's primitive cell and folds its bands.", "In our tests on five chlorides and bromides, the gap in r²SCAN with a U was up to 1.5 eV too narrow.", "r²SCAN+U+rVV10 can choose the wrong magnetic order, or give one to a crystal that really has none."], "caution": "Some of these results are doubtful; see the notes after them.", "values": {"formation_energy_eV_per_atom": -1.657, "energy_above_hull_meV_per_atom": 20, "band_gap_eV": 3.24, "gap_is_direct": false, "least_direct_gap_eV": 3.27, "density_g_per_cm3": 4.56, "volume_Å3_per_atom": 26.11, "magnetic_order": "antiferromagnetic", "kind_of_order_is_decided_in_this_method": false, "net_moment_μB_per_formula_unit": 0.0, "formation_energy_with_spin_orbit_eV_per_atom": -1.619, "band_gap_with_spin_orbit_eV": 3.23, "dimensions_of_bonding": 3, "is_polar": false, "nearest_neighbours_Å": {"Fe–Cl": 2.45, "Ca–Cl": 2.68, "Tl–Cl": 3.2}, "neighbours": {"Tl": "8 Cl at 3.20 to 3.52 Å [1 more Cl at 3.92 Å]", "Ca": "6 Cl (2 at 2.68, 2 at 2.69 and 2 at 2.72 Å) [CaCl₆ octahedron]", "Fe": "6 Cl (2 at 2.45, 2 at 2.49 and 2 at 2.51 Å) [FeCl₆ octahedron]", "Cl1": "1 Fe at 2.51 Å, 1 Ca at 2.69 Å and 2 Tl at 3.20 and 3.24 Å", "Cl2": "1 Fe at 2.45 Å, 1 Ca at 2.72 Å and 3 Tl (1 at 3.22 and 2 at 3.48 Å)", "Cl3": "1 Fe at 2.49 Å, 1 Ca at 2.68 Å and 3 Tl (1 at 3.20, 1 at 3.39 and 1 at 3.52 Å)"}, "lowest_mixture_of_other_formulas": [{"formula": "TlCaCl3", "space_group": "Cmcm", "share_of_atoms": 0.5, "formation_energy_eV_per_atom": -2.124, "structure_is_from": "the Materials Project"}, {"formula": "TlFeCl3", "space_group": "Pnma", "share_of_atoms": 0.5, "formation_energy_eV_per_atom": -1.23, "structure_is_by_analogy": true}], "energy_above_that_mixture_meV_per_atom": 20}, "structure": {"cell": {"a": 7.065, "b": 7.21, "c": 12.418, "beta": 124.34}, "sites": [["Tl", "4e", 0.2639, 0.052, 0.7531], ["Ca", "2a", 0, 0, 0], ["Fe", "2d", 0.5, 0, 0.5], ["Cl", "4e", 0.1971, 0.0039, 0.2594], ["Cl", "4e", 0.2466, 0.6917, 0.0305], ["Cl", "4e", 0.338, 0.2134, 0.0307]], "relaxed_in": "r²SCAN+U+rVV10 (U = 2.5 eV on Fe)", "before_relaxation": {"source": "a calculated one from the Alexandria database", "space_group": "P2_1/c", "cell": {"a": 7.218, "b": 7.321, "c": 12.563, "beta": 124.91}, "sites": [["Tl", "4e", 0.2611, 0.0469, 0.751], ["Ca", "2a", 0, 0, 0], ["Fe", "2d", 0.5, 0, 0.5], ["Cl", "4e", 0.1986, 0.0083, 0.2622], ["Cl", "4e", 0.2555, 0.6997, 0.0321], ["Cl", "4e", 0.3342, 0.2237, 0.0326]]}}, "notes_on_the_results": {"notes": ["Through its 8 Cl, Tl shares faces with 1 Ca and 1 Fe, edges with 4 Tl, 2 Ca and 2 Fe, and corners with 6 Tl, 1 Ca and 1 Fe. Through its 6 Cl, Ca shares faces with 2 Tl, edges with 4 Tl, and corners with 2 Tl and 6 Fe. Through its 6 Cl, Fe shares faces with 2 Tl, edges with 4 Tl, and corners with 2 Tl and 6 Ca.", "The magnetic order is undecided, since the lowest states are too close to rank with confidence. The spins lie 7.1 Å or more apart and hardly couple, so they would be paramagnetic at all but the lowest temperatures.", "Occupations of the d shells' natural orbitals, out of 1 for each spin, with U = 2.5 eV on Fe: Fe, majority 1.00 × 5 and minority 0.99, 0.13, 0.08, 0.03 × 2.", "The electrons with a U may settle in several states, and this is the lowest that a search found in this cell."]}, "run_times": {"relaxation_and_ground_state": ["The learned potential PET-OMat, first guess at the structure, which DFT may not use (20 atoms): 11 s on 4 vCPUs (Intel Xeon).", "Our DFT code, r²SCAN+U+rVV10 single point, 15 runs (spin-polarised): from 8 s (20 atoms, 24 k-points) to 53 s (40 atoms, 9 k-points, light settings) on 16 vCPUs, summing to 8.4 min.", "Our DFT code, r²SCAN+U+rVV10 single point, 2 runs (20 atoms, 12 k-points, light settings): 13 s and 67 s (spin-polarised) on 4 vCPUs (Intel Xeon).", "Our DFT code, r²SCAN+U+rVV10 search for the lowest filling of the orbitals, 2 runs (spin-polarised, light settings): 12 min (20 atoms, 4 k-points) and 17 min (40 atoms, 2 k-points) on 4 vCPUs (Intel Xeon).", "Our DFT code, r²SCAN+U+rVV10 relaxation, 4 runs (spin-polarised): from 89 s (20 atoms, 72 k-points, 2 steps) to 5.0 min (40 atoms, 45 k-points, 2 steps) on 16 vCPUs (Intel Xeon), summing to 11 min.", "Our DFT code, r²SCAN+U+rVV10 single point with band energies, 3 runs (40 atoms, spin-polarised): from 25 s (9 k-points, bands at 11 k-points) to 97 s (45 k-points, bands at 27 k-points) on 16 vCPUs, summing to 3.2 min.", "Our DFT code, r²SCAN+U+rVV10+SOC single point with band energies (40 atoms, 9 k-points, bands at 11 k-points): 4.4 min on 16 vCPUs (Intel Xeon).", "Together these used 9.3 vCPU-hours."]}}